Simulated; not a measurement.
{"formula": "C13H22O3", "space_group": "P2_1", "property": "relaxed structure and formation energy", "method": {"name": "r²SCAN+rVV10", "program": "dft", "known_error": "On molecular and organic crystals with hydrogen in our tests, none with a Hubbard U, it put 14 formation energies 0.1 eV per atom below their measured enthalpies, and made volumes 5% too small, on average. Its competing phases and elements may have used any of our builds. Put on one zero, their energies agreed within 0.13 meV per atom in nine of ten, but about one magnetic run in fifty ended in another state."}, "notes": ["The hull is built from a list of measured and predicted phases of these elements, in the same method. Most of those were relaxed by a learned potential and then loosely by DFT, which in a few left the potential's cell as it was.", "The formation energy leaves out zero-point energy, which matters with so much hydrogen.", "The cohesive energy is relative to free atoms, and not to free molecules.", "An organic compound can lie far above the hull and still keep, since its bonds change only over high barriers.", "The groups are judged by their atoms' distances, and leave out bonds to metals.", "A label such as C1 counts that element's sites, in the structure's order.", "The formation energy is relative to graphite, H₂ molecules and O₂ molecules.", "Our list of phases has no other structure of this formula, so none was compared.", "In a crystal of molecules, the gap in r²SCAN+rVV10 was typically 35 to 45% narrower than by G₀W₀ in our tests."], "structure": {"cell": {"a": 8.267, "b": 7.103, "c": 9.847, "beta": 105.72}, "sites": [["C", "2a", 0.0079, 0, 0.3708], ["C", "2a", 0.0938, 0.7922, 0.7614], ["C", "2a", 0.1024, 0.4938, 0.8919], ["C", "2a", 0.1266, 0.5798, 0.7556], ["C", "2a", 0.1615, 0.2914, 0.9169], ["C", "2a", 0.3107, 0.5486, 0.7452], ["C", "2a", 0.3241, 0.6087, 0.5988], ["C", "2a", 0.3342, 0.2064, 0.6741], ["C", "2a", 0.3363, 0.7404, 0.2655], ["C", "2a", 0.347, 0.282, 0.925], ["C", "2a", 0.3922, 0.3517, 0.7919], ["C", "2a", 0.4062, 0.5457, 0.2786], ["C", "2a", 0.4121, 0.8618, 0.17], ["H", "2a", -0.0008, 0.3473, 0.6192], ["H", "2a", 0.0305, 0.0066, 0.1106], ["H", "2a", 0.0012, 0.5622, 0.5302], ["H", "2a", 0.0284, 0.317, 0.2191], ["H", "2a", 0.0883, 0.1984, 0.834], ["H", "2a", 0.0923, 0.8623, 0.6625], ["H", "2a", 0.1328, 0.0337, 0.3597], ["H", "2a", 0.1417, 0.2407, 0.0159], ["H", "2a", 0.1723, 0.5783, 0.9822], ["H", "2a", 0.1905, 0.8595, 0.8455], ["H", "2a", 0.2047, 0.1635, 0.6607], ["H", "2a", 0.1999, 0.731, 0.2272], ["H", "2a", 0.2509, 0.5152, 0.5169], ["H", "2a", 0.2708, 0.7499, 0.5757], ["H", "2a", 0.3485, 0.2563, 0.5733], ["H", "2a", 0.3684, 0.8024, 0.3711], ["H", "2a", 0.3876, 0.6481, 0.8213], ["H", "2a", 0.362, 0.8132, 0.0613], ["H", "2a", 0.3693, 1.0064, 0.1735], ["H", "2a", 0.396, 0.1388, 0.9479], ["H", "2a", 0.4153, 0.3689, 1.0143], ["H", "2a", 0.4471, 0.208, 0.3589], ["O", "2a", 0.3246, 0.4011, 0.2715], ["O", "2a", 0.4285, 0.0322, 0.706], ["O", "2a", 0.4902, 0.6054, 0.5838]], "relaxed_in": "r²SCAN+rVV10", "before_relaxation": {"source": "a measured one from the Crystallography Open Database", "space_group": "P2_1", "cell": {"a": 8.349, "b": 7.305, "c": 9.994, "beta": 105.63}, "sites": [["C", "2a", 0.0036, 0, 0.3716], ["C", "2a", 0.0938, 0.7852, 0.7603], ["C", "2a", 0.1023, 0.4944, 0.8884], ["C", "2a", 0.1284, 0.5781, 0.7544], ["C", "2a", 0.1601, 0.2967, 0.9127], ["C", "2a", 0.3106, 0.5481, 0.7462], ["C", "2a", 0.328, 0.6126, 0.6038], ["C", "2a", 0.3322, 0.2144, 0.6732], ["C", "2a", 0.3414, 0.7469, 0.2668], ["C", "2a", 0.3432, 0.2864, 0.9204], ["C", "2a", 0.3897, 0.3543, 0.7901], ["C", "2a", 0.4092, 0.5569, 0.2796], ["C", "2a", 0.4164, 0.8624, 0.1714], ["H", "2a", 0.0025, 0.3694, 0.6195], ["H", "2a", 0.0081, 0.0055, 0.1132], ["H", "2a", 0.0099, 0.556, 0.5453], ["H", "2a", 0.0115, 0.3052, 0.2224], ["H", "2a", 0.0898, 0.211, 0.8392], ["H", "2a", 0.099, 0.8438, 0.6789], ["H", "2a", 0.108, 0.0315, 0.3603], ["H", "2a", 0.1405, 0.253, 0.0024], ["H", "2a", 0.1609, 0.5677, 0.968], ["H", "2a", 0.1749, 0.8434, 0.8399], ["H", "2a", 0.2155, 0.1802, 0.6656], ["H", "2a", 0.2246, 0.7379, 0.2313], ["H", "2a", 0.2608, 0.5259, 0.5287], ["H", "2a", 0.2749, 0.7413, 0.5842], ["H", "2a", 0.3458, 0.261, 0.5863], ["H", "2a", 0.3645, 0.8036, 0.3581], ["H", "2a", 0.3709, 0.6329, 0.8147], ["H", "2a", 0.3737, 0.8157, 0.0782], ["H", "2a", 0.3809, 0.9862, 0.1745], ["H", "2a", 0.3868, 0.1639, 0.9408], ["H", "2a", 0.4038, 0.3593, 0.999], ["H", "2a", 0.4657, 0.2014, 0.3692], ["O", "2a", 0.3285, 0.4177, 0.2723], ["O", "2a", 0.426, 0.0432, 0.7046], ["O", "2a", 0.4941, 0.6134, 0.5917]]}}, "values": {"formation_energy_eV_per_atom": -0.281, "energy_above_hull_meV_per_atom": 107, "cohesive_energy_eV_per_atom": 4.5, "band_gap_eV": 5.07, "gap_is_direct": false, "least_direct_gap_eV": 5.1, "density_g_per_cm3": 1.35, "volume_Å3_per_atom": 7.32, "magnetic_order": "none", "covalent_groups_of_non_metals_per_formula_unit": {"C13H22O3": 1}, "dimensions_of_bonding": 0, "is_polar": true, "nearest_neighbours_Å": {"H–O": 0.98, "C–H": 1.09, "C–O": 1.22, "C–C": 1.49}, "neighbours": {"C1 and C2": "3 H at 1.09 Å and 1 C at 1.54 Å", "C3, C5, C9, C10 and C13": "2 H at 1.09 to 1.10 Å (106 to 108° apart) and 2 C at 1.49 to 1.56 Å (C–C–C 109 to 115°)", "C4 and C11": "4 C at 1.53 to 1.57 Å", "C6": "1 H at 1.10 Å and 3 C (1 at 1.54 and 2 at 1.57 Å)", "C7 and C8": "2 H at 1.09 Å (107 to 109° apart), 1 O at 1.42 to 1.45 Å and 1 C at 1.53 to 1.54 Å (O–C–C 112 to 114°)", "C12": "2 O at 1.22 and 1.34 Å (119° apart) and 1 C at 1.49 Å", "H1, H2, H3, H4, H5, H6, H7, H8, H9, H10, H11, H12, H13, H14, H15, H16, H17, H18, H19, H20 and H21": "1 C at 1.09 to 1.10 Å", "H22": "1 O at 0.98 Å, facing 1 O at 1.78 Å (O–H···O 174°)", "O1": "1 C at 1.22 Å", "O2": "2 C at 1.34 and 1.45 Å (116° apart)", "O3": "1 H at 0.98 Å and 1 C at 1.42 Å"}, "lowest_mixture_of_other_formulas": [{"formula": "CH4", "space_group": "I-43m", "share_of_atoms": 0.526, "formation_energy_eV_per_atom": -0.258, "structure_is_from": "the Materials Project"}, {"formula": "H2O", "space_group": "R-3", "share_of_atoms": 0.237, "formation_energy_eV_per_atom": -1.067, "structure_is_from": "the Materials Project"}, {"formula": "C", "share_of_atoms": 0.237}], "energy_above_that_mixture_meV_per_atom": 107}, "measured": ["Measured at 100 K: a = 8.349 Å, b = 7.305 Å, c = 9.994 Å and β = 105.63° (Journal of the American Chemical Society, 2011; COD 4106854). The relaxed volume is 5.2% smaller. In the measured cell, the relaxed fractional coordinates put every atom but H within 0.10 Å of its measured place, and every H within 0.23 Å. A measured place of H is often rough, above all where it was found with X-rays, which hardly see H and put it too near the atom that it is bonded to."], "notes_on_the_results": {"notes": ["DFT reaches this structure both by itself and after a learned potential has taken the relaxation's first steps. No distortion of lower symmetry was looked for, except any that an order of spins or orbitals brings, so the crystal may be unstable against one.", "Its volume ends 5% smaller than in the measured structure from which it began. The calculation leaves out thermal and zero-point expansion.", "The strongest bonds, judged by their lengths, form separate C₁₃H₂₂O₃ groups, and the shortest contact between those is H–O at 1.78 Å. Between atoms other than H it is O–O at 2.76 Å.", "No moments survive from a start with parallel spins.", "The band gap is indirect, from the zone-boundary point k = (0.5, 0, 0) to the zone-boundary point k = (0, 0.5, 0). The least direct gap lies at the zone-boundary point k = (0.5, 0, 0). Here k is in the reciprocal axes of the conventional cell."]}, "run_times": {"relaxation_and_ground_state": ["The learned potential PET-MAD, first guess at the structure, which DFT may not use (76 atoms): 45 s on 4 vCPUs (Intel Xeon).", "r²SCAN+rVV10 single point, 2 runs (76 atoms, 18 k-points, spin-polarised): 15 to 19 s each on 16 vCPUs (AMD EPYC).", "r²SCAN+rVV10 relaxation, 3 runs (76 atoms): from 21 s (72 k-points, 2 steps) to 37 s (18 k-points, 12 steps) on 16 vCPUs, summing to 83 s.", "r²SCAN+rVV10 single point with band energies, 3 runs (76 atoms, 18 k-points): from 15 s (bands at 21 k-points) to 21 s (bands at 56 k-points) on 16 vCPUs (AMD EPYC), summing to 53 s.", "Together these used 48 vCPU-minutes."]}}